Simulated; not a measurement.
{"formula": "Ca2YPaO6", "space_group": "R3", "property": "Bader charges", "method": {"name": "r²SCAN, with Bader's analysis of the density", "program": "our DFT code", "known_error": "In our tests on over 100 crystals, our DFT code's and VASP's mean charges of an element differed by 0.01 e in the median, and by about 0.3 e at most, in perchlorates, where our DFT code's match a calculation with all the electrons."}, "notes": ["A Bader charge is not an oxidation state: in a salt it's usually smaller, and in an alloy it also counts how the atoms share the space.", "Our own script averages the atoms' charges, and gives any maximum of the density on a bond between two like atoms of a non-metal or metalloid to those atoms.", "The values leave out spin–orbit coupling.", "The remaining notes are on the crystal's structure and ground state.", "Few compounds of Pa have been made, so a missing competing phase is likelier than usual.", "Where empty 5f levels set the gap, that in r²SCAN can be far narrower than a hybrid functional's, and we haven't tested it against measurement.", "With spin–orbit coupling a gap in r²SCAN is usually too narrow, so it needn't be nearer the real one than the gap without."], "values": {"mean_charges_e": {"Ca": 1.58, "Y": 2.23, "Pa": 2.91, "O": -1.38}, "mean_basin_volumes_Å3": {"Ca": 12.3, "Y": 12.8, "Pa": 16.0, "O": 15.9}}, "structure": {"cell": {"a": 5.847, "c": 15.055}, "sites": [["Ca", "3a", 0, 0, 0], ["Ca", "3a", 0, 0, 0.4972], ["Y", "3a", 0, 0, 0.2181], ["Pa", "3a", 0, 0, 0.7146], ["O", "9b", 0.0549, 0.3524, 0.7825], ["O", "9b", 0.0607, 0.6932, 0.2861]], "relaxed_in": "r²SCAN", "starting_structure": "a calculated one from the Alexandria database"}, "ground_state": {"method": "r²SCAN", "program": "our DFT code", "energy_above_hull_meV_per_atom": 48, "magnetic_order": "none"}, "run_times": {"this_property": ["Our DFT code, r²SCAN single point with Bader charges (10 atoms, 320 k-points): 33 s on 4 vCPUs (Intel Xeon)."]}}